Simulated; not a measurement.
{"formula": "BaCaMgSbP", "space_group": "Cmc2_1", "property": "orbital make-up of the electronic states", "method": {"name": "r²SCAN+rVV10, with Löwdin's projections of the states", "program": "our DFT code", "known_error": "In our tests on 61 crystals, our DFT code and VASP agreed within 0.05 eV on a centre and 1 point on a share nine times in ten, but another choice of orbitals often changes a share by 10 to 60% of itself, and typically moves a centre by 0.1 eV, or by 0.3 for an early metal's d and 0.7 for a metal's p."}, "notes": ["Our DFT code projects the states on free atoms' orbitals, made orthogonal by Löwdin's method, and our own script averages over energy, so counts and shares are approximate.", "A shell's centre is the mean energy of the middle 80% of its filled states, over all its element's atoms, and its marks are the means around their 10% and 90% points. Its count includes its share of the bonds, so a formally empty shell has one too.", "Energies are from the valence-band top, and states are counted down to −17 eV. A shell may have gaps between its marks, so its centre is a mean and needn't be a level. Weight in a distant band can pull a mark far out, and the centre too.", "The shares of the highest filled and the lowest empty state are means over any states that are degenerate with them. Those within 0.3 eV can differ, since a flatter band nearby can outweigh that state.", "The rest of the states lies in shells that aren't named, such as most elements' outer s, or in no orbital, as between the atoms. Most metals' empty p shells aren't projected on, so their neighbours' counts and shares take in part of that weight.", "The empty d shells of Ba and Ca are projected on for the shares, and not for the counts.", "The d shells of Ba and Ca are wide enough to take in part of the neighbours' states, so their weight in the filled states can be too high.", "These states are calculated without spin–orbit coupling, which would split Ba 5p and Sb 5p.", "The remaining notes are on the crystal's structure and ground state.", "Without spin–orbit coupling, a narrow gap in r²SCAN+rVV10 of a compound of Sb, Te, Hg or Tl can be too wide as well as too narrow."], "values": {"filled_shells": {"Ba 5p": {"electrons_per_atom": 6.0, "centre_eV": -13.28, "lower_mark_eV": -13.5, "upper_mark_eV": -12.8}, "Sb 5s": {"electrons_per_atom": 1.8, "centre_eV": -8.39, "lower_mark_eV": -8.7, "upper_mark_eV": -7.0}, "Sb 5p": {"electrons_per_atom": 5.0, "centre_eV": -1.44, "lower_mark_eV": -3.0, "upper_mark_eV": -0.5}, "P 3p": {"electrons_per_atom": 5.0, "centre_eV": -1.65, "lower_mark_eV": -3.1, "upper_mark_eV": -0.8}}, "shares_within_0.3_eV_of_the_valence_band_top_percent": {"Sb 5p": 64, "P 3p": 18, "Ca 3d": 8, "Ba 5d": 7, "the rest": 3}, "shares_within_0.3_eV_of_the_conduction_band_bottom_percent": {"Ba 5d": 53, "Ca 3d": 21, "P 3p": 4, "Sb 5p": 2, "the rest": 19}, "shares_of_the_highest_filled_state_percent": {"Sb 5p": 76, "P 3p": 10, "Ca 3d": 5, "Ba 5d": 5, "the rest": 3}, "shares_of_the_lowest_empty_state_percent": {"Ba 5d": 51, "Ca 3d": 25, "P 3p": 3, "the rest": 20}}, "structure": {"cell": {"a": 4.514, "b": 17.364, "c": 7.668}, "sites": [["Ba", "4a", 0, 0.2166, 0], ["Ca", "4a", 0, 0.0333, 0.3654], ["Mg", "4a", 0, 0.4073, 0.1951], ["Sb", "4a", 0, 0.4344, 0.5741], ["P", "4a", 0, 0.1574, 0.6087]], "relaxed_in": "r²SCAN+rVV10", "starting_structure": "a calculated one from the Open Quantum Materials Database"}, "ground_state": {"method": "r²SCAN+rVV10", "program": "our DFT code", "energy_above_hull_meV_per_atom": 21, "magnetic_order": "none"}, "notes_on_the_results": {"notes": ["The highest energy at which Ba 5p holds most of the states is −13.06 eV, and the next band begins 3.35 eV above that."]}, "run_times": {"this_property": ["Our DFT code, r²SCAN+rVV10 single point with density of states, 2 runs (10 atoms, 144 k-points, 1,352-point k-mesh for the density of states): 55 to 61 s each on 16 vCPUs (AMD EPYC).", "Of these, the runs added for the analysis of the shells (methods run: r²SCAN+rVV10) used 16 vCPU-minutes.", "Of these, the runs added for the analysis of the band edges (methods run: r²SCAN+rVV10) used 15 vCPU-minutes.", "A calculation may also rest on runs that weren't added for it."]}}